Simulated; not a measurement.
{"formula": "Tl4LaNp3O12", "space_group": "Im-3m", "property": "refractive index and optical absorption", "method": {"name": "r²SCAN by independent particles, moved to HSE06's gap, without excitons, local fields, phonons or spin–orbit coupling", "program": "dft", "known_error": "In our test on PbTe, whose gap spin–orbit coupling nearly closes, this method falsely made it a solar cell of 28% efficiency."}, "notes": ["Spin–orbit coupling, which is left out, splits a partly filled f shell, and may change the gap and this spectrum markedly.", "The onsets share the error of HSE06's gap. We have no test on such magnets, and in our tests on four magnetic dioxides of actinides HSE06 missed the measured gap by 0.3 eV on average.", "The remaining notes are on the crystal's structure and ground state.", "A partly filled 5f shell has several states in r²SCAN, and a calculation can end in one that is up to 0.1 eV per atom above the lowest, with another gap and another ranking of the magnetic orders.", "The ground state's moments on neptunium are the spins alone, without the orbital moments that spin–orbit coupling brings. The real moments on neptunium, and their order, may be quite different, or they may vanish.", "r²SCAN puts the filled 5f levels of neptunium too high and the empty ones too low, so the real gap may be much wider than r²SCAN's, as it was by 1.5 to 2 eV in our tests of three dioxides.", "The ground state's band edges weren't searched for again with spin–orbit coupling, so its gap with that may be too wide. The ground state's two gaps alone don't show whether spin–orbit coupling has inverted the bands.", "With spin–orbit coupling a gap in r²SCAN is usually too narrow, unless the bands are inverted, so it needn't be nearer the real one than the gap without.", "r²SCAN can choose the wrong magnetic order, or give one to a crystal that really has none."], "caution": "Some of these results are doubtful; see the notes after them.", "structure": {"cell": {"a": 8.715}, "sites": [["Tl", "8c", 0.25, 0.25, 0.25], ["La", "2a", 0, 0, 0], ["Np", "6b", 0, 0.5, 0.5], ["O", "12d", 0.25, 0, 0.5], ["O", "12e", 0.2739, 0, 0]], "relaxed_in": "r²SCAN", "starting_structure": "a calculated one from the Alexandria database"}, "values": {"refractive_index_at_long_wavelengths": 2.25, "electronic_permittivity": 5.05, "refractive_index_at_589_nm": 2.33, "abbe_number": 15, "onset_of_direct_absorption_at_1_per_μm_eV": 2.95, "onset_above_band_gap_eV": 0.2, "onset_of_direct_absorption_at_10_per_μm_eV": 3.1, "direct_absorption_at_589_nm_per_μm": 0, "efficiency_of_an_ideal_solar_cell_0.5_μm_thick_by_direct_absorption_percent": 4.4}, "ground_state": {"method": "r²SCAN", "program": "dft", "energy_above_hull_meV_per_atom": 33, "magnetic_order": "antiferromagnetic"}, "notes_on_the_results": {"notes": ["Spin–orbit coupling takes much of r²SCAN's gap, so this spectrum, which lacks it, may be far from the real one.", "Every transition is moved up by 2.16 eV, which makes the least direct gap 2.75 eV, as in HSE06. That is also its band gap. The calculated cell, of 40 atoms, is nearly 8 copies of a smaller one, whose bands it folds together, so the least direct gap here may be an indirect gap of that smaller cell.", "The transition across r²SCAN's least direct gap is forbidden or nearly so: its Kane energy 2|p|²/m is under 0.01 eV. The first transition at that point whose mean Kane energy is 1 eV or more lies 2.35 eV higher.", "Some polarisation reaches 1 per μm at 2.90 eV, and at 3.05 eV all of them do, a spread of 0.14 eV.", "Up to 10 eV, the mean ε₂, smoothed by 0.1 eV, has peaks of 2.4 at 3.2 eV, 3.6 at 5.2 eV and 7.8 at 7.8 eV.", "Sunlight (AM1.5G) offers 3.5 mA/cm² above the band gap of 2.75 eV, of which a film 500 nm thick on a mirror, with no reflection at its front, absorbs 2.0. With only the radiative loss of a perfect absorber with that gap, a film's efficiency would be 4.4%. That is as uncertain as the absorption near the edge.", "The shift exceeds the gap that it corrects, so the strength of the absorption near the edge is uncertain. Where that absorption is strong, the index is uncertain too, even at long wavelengths. In a magnet one shift for all transitions is crude, and those within an ion's own shell, which colour many such crystals, are missing. Its magnetic order, with its orbitals, has less symmetry than the given structure, and so adds to any difference between polarisations. Domains, or warmth, would average that part out. With Tl and Np, spin–orbit coupling could lower the edge by anything from almost nothing to about 1.2 eV, and no value from this spectrum is corrected for that. If p, d or f levels of Tl and Np form a band edge, spin–orbit coupling mixes them, which can brighten a weak or forbidden transition, though not one that parity forbids, and can shrink the spread between polarisations. r²SCAN misplaces the f levels of La and Np, so the transitions from or to them are unreliable.", "The order of its spins splits polarisations that the given structure makes alike, so the spread of the onsets is unsure, and the birefringence may owe something to that order.", "The remaining notes are on the crystal's structure and ground state.", "In its magnetic order, a distortion shifts atoms by up to 0.08 Å, which is averaged out in the structure that is given."]}, "run_times": {"this_property": ["HSE06 single point with band energies, 2 runs (40 atoms, 3×3×3 k-mesh, bands at 5 k-points, spin-polarised): 19 to 25 min each on 32 vCPUs (Intel Xeon).", "PBEsol+U single point, 2 runs (40 atoms, 4 k-points, spin-polarised): 42 to 45 s each on 4 vCPUs (Intel Xeon).", "PBEsol+U search for the lowest filling of the orbitals (40 atoms, 4 k-points, spin-polarised, light settings): 15 min on 4 vCPUs (Intel Xeon).", "r²SCAN single point with independent-particle optics, 2 runs (40 atoms, 54 k-points, spin-polarised): 1.8 min (1 k-point for the optics, 149 empty bands) and 57 min (230 empty bands, k·p interpolation between the k-points) on 16 vCPUs (Intel Xeon).", "Together these used 41 vCPU-hours."]}}